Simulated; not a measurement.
{"formula": "Hf", "space_group": "P6_3/mmc", "property": "the elastic constants, and the bulk, shear and Young's moduli", "method": {"name": "small strains, starting from the crystal as relaxed in r²SCAN+D3", "program": "our DFT code", "run_in": "r²SCAN+D3", "as_run": ["Our DFT code strained the relaxed crystal, in r²SCAN+D3."], "in_general": "The cell is strained slightly along each independent direction, its atoms are relaxed, and the elastic constants are read from the stresses, in the ground state's own method and magnetic order. The moduli are Hill's means for a dense polycrystal at 0 K. They say how a perfect crystal gives at first, and nothing of when it yields or breaks. Our DFT code, VASP or ABINIT gives the forces and stresses, and our own scripts fit the constants to them. Outside our DFT code they also relax the atoms, and they correct VASP's stress for its cutoff."}, "notes": ["Our DFT code strained the relaxed crystal, in r²SCAN+D3."], "values": {"bulk_modulus_in_GPa": 113, "shear_modulus_in_GPa": 63, "Young's_modulus_in_GPa": 159}, "structure": {"cell": {"a": 3.183, "c": 5.025}, "sites": [["Hf", "2c", "1/3", "2/3", 0.25]], "relaxed_in": "r²SCAN+D3", "starting_structure": "a measured one from the Crystallography Open Database"}, "notes_on_the_results": {"notes": ["Elastic constants in GPa (atoms relaxed under strains of about 2%, x along a and y in the plane of a and b): C₁₁ = 196, C₁₂ = 73.5, C₁₃ = 66.5, C₃₃ = 208, C₄₄ = 61.5.", "A polycrystal, by Hill's mean: bulk modulus 113 GPa, shear modulus 63.1 GPa, Young's modulus 159 GPa, Poisson's ratio 0.26."]}, "run_times": {"this_calculation": ["Our DFT code, r²SCAN+D3 relaxation in a fixed cell for the elastic constants, 4 runs (2 atoms, 10,816 k-points): from 5 s (1 step) to 76 s (3 steps) on 16 vCPUs, summing to 2.5 min."]}}